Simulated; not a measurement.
{"formula": "Sr2ZnSn2OS6", "space_group": "P-42_1m", "property": "relaxed structure and ground state", "method": {"name": "PBEsol", "program": "dft", "in_general": "The crystal is relaxed with density functional theory in a plane-wave PAW code, using PBEsol, a GGA functional, with spin. DFT starts from a learned potential's guess (PET-MAD or PET-OMat) where that lies near the starting structure, and from the starting structure too where the guess goes far. A few collinear magnetic orders are tried wherever a moment survives, and the relaxation keeps the starting symmetry unless such an order lowers it. All this is at 0 K, for perfectly ordered crystals, without zero-point energy, spin–orbit coupling, a Hubbard U or long-range dispersion forces."}, "values": {"volume_Å3_per_atom": 24.21, "density_g_per_cm3": 3.92, "formation_energy_eV_per_atom": -1.239, "band_gap_eV": 1.86, "least_direct_gap_eV": 1.89, "magnetic_order": "none"}, "structure": {"cell": {"a": 9.624, "c": 6.274}, "sites": [["Sr", "4e", 0.1555, 0.6555, 0.4906], ["Zn", "2a", 0, 0, 0], ["Sn", "4e", 0.3657, 0.8657, 0.9302], ["O", "2c", 0, 0.5, 0.2157], ["S", "4e", 0.3655, 0.8655, 0.3028], ["S", "8f", 0.0634, 0.1614, 0.2548]], "relaxed_in": "PBEsol", "starting_structure": "a measured one from the Crystallography Open Database", "before_relaxation": {"space_group": "P-42_1m", "cell": {"a": 9.664, "c": 6.33}, "sites": [["Sr", "4e", 0.1571, 0.6571, 0.4916], ["Zn", "2a", 0, 0, 0], ["Sn", "4e", 0.3664, 0.8664, 0.9294], ["O", "2c", 0, 0.5, 0.2106], ["S", "4e", 0.366, 0.866, 0.296], ["S", "8f", 0.0637, 0.1642, 0.2521]]}}, "measured": ["The calculation began from the structure of COD 1566786 (Cheng et al., Chemical Science, 2022, doi:10.1039/D2SC00099G)."], "notes_on_the_results": {"notes": ["Relaxed Sr₂ZnSn₂OS₆: space group P-42_1m, 24 atoms in the primitive cell, 24.21 Å³ per atom, 3.92 g/cm³", "Neighbours: Sr has 1 O at 2.73 Å and 7 S at 3.08 to 3.14 Å. Zn has 4 S at 2.31 Å [ZnS₄ tetrahedron, angles 92 to 119°]. Sn has 1 O at 2.04 Å and 3 S (1 at 2.34 and 2 at 2.38 Å) [SnOS₃ tetrahedron, angles 97 to 119°]. O has 2 Sn at 2.04 Å (127° apart) and 2 Sr at 2.73 Å. S1 has 1 Sn at 2.34 Å and 3 Sr (2 at 3.08 and 1 at 3.09 Å). S2 has 1 Zn at 2.31 Å, 1 Sn at 2.38 Å (Zn–S–Sn 107°) and 2 Sr at 3.12 and 3.14 Å. The shortest Sn–Sn distance is 3.66 Å, Zn–Sn 3.77 Å and Sr–Sn 3.85 Å.", "Formation energy: −1.239 eV per atom, from fcc Sr (space group Fm-3m), hcp Zn (space group P6_3/mmc), white Sn (space group I4_1/amd; PBEsol puts this form 26 meV per atom lower than grey Sn), O₂ molecules and orthorhombic S₈ (space group Fddd).", "Magnetism: no moments survive from a start with parallel spins.", "Band gap (PBEsol): 1.86 eV, indirect, from M to Γ. The least direct gap is 1.89 eV, at Γ."]}, "run_times": {"this_calculation": ["The learned potential PET-MAD, first guess at the structure, which DFT may not use (24 atoms): 14 s on 4 vCPUs (AMD EPYC).", "PBEsol single point, 2 runs (24 atoms): 23 s (16 k-points, spin-polarised) and 28 s (72 k-points) on 4 vCPUs (AMD EPYC).", "PBEsol relaxation (24 atoms, 16 k-points, 6 steps): 22 s on 4 vCPUs (AMD EPYC).", "PBEsol single point with band energies (24 atoms, 16 k-points, bands at 37 k-points): 12 s on 16 vCPUs (AMD EPYC).", "PBEsol single point with band energies (24 atoms, 16 k-points, bands at 13 k-points): 20 s on 4 vCPUs (AMD EPYC).", "Together these used 10 vCPU-minutes."]}}